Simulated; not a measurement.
{"formula": "LiCaBiCl6", "space_group": "P-31c", "property": "refractive index and optical absorption", "method": {"name": "r²SCAN with spin–orbit coupling, by independent particles, with the shift that would give HSE06's gap without the coupling, and without excitons, local fields or phonons", "program": "dft", "known_error": "In our tests it missed 15 measured gaps of compounds of Tl, Pb or Bi by 0.4 eV on average, mostly too low, and eight refractive indices were 4% too high."}, "notes": ["Each transition is smeared by 0.1 eV, which limits how well an onset is placed.", "The remaining notes are on the crystal's structure and ground state.", "Without spin–orbit coupling, the gap in r²SCAN+rVV10 of a compound of Pb, Bi or Po can be far wider than the real one, as it is in PbTe and Bi₂Te₃.", "With spin–orbit coupling a gap in r²SCAN+rVV10 is usually too narrow, so it needn't be nearer the real one than the gap without."], "values": {"refractive_index_at_long_wavelengths": 1.94, "electronic_permittivity": 3.77, "refractive_index_at_589_nm": 2.02, "refractive_index_at_589_nm_by_polarisation": {"across c": 2.03, "along c": 1.99}, "birefringence_at_long_wavelengths": 0.041, "birefringence_at_589_nm": 0.044, "abbe_number": 16, "onset_of_direct_absorption_at_1_per_μm_eV": 3.96, "onset_above_band_gap_eV": 0.06, "onset_of_direct_absorption_at_10_per_μm_eV": 3.96, "direct_absorption_at_589_nm_per_μm": 0, "efficiency_of_an_ideal_solar_cell_0.5_μm_thick_by_direct_absorption_percent": 0.0}, "structure": {"cell": {"a": 6.789, "c": 11.605}, "sites": [["Li", "2b", 0, 0, 0], ["Ca", "2c", "1/3", "2/3", 0.25], ["Bi", "2d", "2/3", "1/3", 0.25], ["Cl", "12i", 0, 0.3301, 0.6211]], "relaxed_in": "r²SCAN+rVV10", "starting_structure": "a calculated one from the Alexandria database"}, "ground_state": {"method": "r²SCAN+rVV10", "program": "dft", "energy_above_hull_meV_per_atom": 32, "magnetic_order": "none"}, "notes_on_the_results": {"notes": ["Every transition is moved up by 0.56 eV, which without the coupling would make the least direct gap 5.06 eV, as in HSE06. The coupling narrows r²SCAN's least direct gap by 1.10 eV, to 3.41 eV, which the shift makes 3.96 eV. It narrows r²SCAN's band gap by 1.16 eV, and the same change turns the 5.06 eV in HSE06 into 3.90 eV.", "Up to 11 eV, the mean ε₂, smoothed by 0.1 eV, has 6 peaks, of which the lowest in energy and the most prominent are 5.2 at 4.1 eV, 4.8 at 5.3 eV, 4.8 at 6.0 eV and 6.5 at 7.2 eV.", "Without the coupling, by the same functional and shift, absorption would reach 1 per μm at 5.06 eV, which is at its band gap of 5.06 eV; the index at 589 nm would be 1.96; the Abbe number would be 23.5; a film's efficiency would be 0.0%."]}, "run_times": {"this_property": ["r²SCAN single point, 2 runs (18 atoms): 11 s (32 k-points) and 25 s (144 k-points) on 4 vCPUs (Intel Xeon).", "r²SCAN single point with band energies (18 atoms, 32 k-points, bands at 24 k-points): 7 s on 16 vCPUs (Intel Xeon).", "r²SCAN single point with band energies (18 atoms, 32 k-points, bands at 5 k-points): 18 s on 4 vCPUs (Intel Xeon).", "HSE06 single point with band energies (18 atoms, 18 k-points, bands at 3 k-points): 16 s on 16 vCPUs (AMD EPYC).", "r²SCAN+SOC single point with band energies (18 atoms, 32 k-points, with a search for the band edges over many further k-points): 22 s on 16 vCPUs (Intel Xeon).", "r²SCAN+SOC single point with independent-particle optics (18 atoms, 75 k-points, 2,025-point k-mesh for the optics, 328 bands): 21 min on 16 vCPUs (Intel Xeon).", "r²SCAN single point with independent-particle optics (18 atoms, 75 k-points, 2,025-point k-mesh for the optics, 164 bands): 44 s on 16 vCPUs (AMD EPYC).", "r²SCAN single point with independent-particle optics (18 atoms, 48 k-points, 164 bands, k·p interpolation between the k-points): 78 s on 4 vCPUs (Intel Xeon).", "Together these used 6.2 vCPU-hours."]}}